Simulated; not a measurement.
{"series": "Responses to fields and strains: AlN with n La on cation sites, in a cell of 48 formula units, as a film at +3% strain", "what_changes": "the number n", "about": "These values are gathered from the members' own records, and the series may have further members that aren't given here. A pair of members is compared in the methods that have both. The methods disagree on it if two put it in opposite orders, each by more than any stated margin, and it's otherwise too close to tell if one is within that margin. Signs are counted likewise. A percentage is null where the mean size is within the margin. Agreement between methods doesn't show that they're right.", "quantities": [{"quantity": "the wurtzite phase's static permittivity along c", "methods_and_checks": ["DFT, for one domain at 0 K, from structures that the learned potential PET-MAD proposed. Each functional has its own relaxations. Against measurements, the static permittivity of stress-free cells in r²SCAN+rVV10 had errors of −35 to +15% (9 values) in AlN and its alloys."], "members": [{"member": "n = 0 (Al48N48)", "r²SCAN+rVV10": 9.77, "r²SCAN": 9.76, "PBEsol": 10.56, "LDA": 10.27}, {"member": "n = 4 (Al44La4N48)", "r²SCAN+rVV10": 12.12, "r²SCAN": 12.1, "PBEsol": 13.09, "LDA": 12.8}, {"member": "n = 8 (Al40La8N48)", "r²SCAN+rVV10": 13.62, "r²SCAN": 13.68, "PBEsol": 14.74, "LDA": 14.38}, {"member": "n = 16 (Al32La16N48)", "r²SCAN+rVV10": 18.95, "r²SCAN": 19.62, "PBEsol": 19.93, "LDA": 19.39}], "agreement": {"margin": 0.05, "all methods": {"on_each_member's_sign": {"agree": 4, "disagree": 0}, "on_each_pair's_order": {"agree": 6, "disagree": 0}}, "r²SCAN against r²SCAN+rVV10": {"on_each_member's_sign": {"agree": 4, "disagree": 0}, "on_each_pair's_order": {"agree": 6, "disagree": 0}, "mean_difference": 0.175, "mean_absolute_difference_as_percent_of_the_mean_size": 1.4, "mean_absolute_difference_in_changes_between_members_as_percent_of_their_mean_size": 7.4}, "PBEsol against r²SCAN+rVV10": {"on_each_member's_sign": {"agree": 4, "disagree": 0}, "on_each_pair's_order": {"agree": 6, "disagree": 0}, "mean_difference": 0.965, "mean_absolute_difference_as_percent_of_the_mean_size": 7.1, "mean_absolute_difference_in_changes_between_members_as_percent_of_their_mean_size": 3.4}, "LDA against r²SCAN+rVV10": {"on_each_member's_sign": {"agree": 4, "disagree": 0}, "on_each_pair's_order": {"agree": 6, "disagree": 0}, "mean_difference": 0.595, "mean_absolute_difference_as_percent_of_the_mean_size": 4.4, "mean_absolute_difference_in_changes_between_members_as_percent_of_their_mean_size": 3.9}}}, {"quantity": "the wurtzite phase's e33, in C/m²", "methods_and_checks": ["DFT, for one domain at 0 K, from structures that the learned potential PET-MAD proposed. Each functional has its own relaxations. Against measurements, the constants e of stress-free cells in r²SCAN+rVV10 had errors of −13 to +24% (14 values) in AlN and its alloys."], "members": [{"member": "n = 0 (Al48N48)", "r²SCAN+rVV10": 2.13, "r²SCAN": 2.08, "PBEsol": 2.25, "LDA": 2.32}, {"member": "n = 4 (Al44La4N48)", "r²SCAN+rVV10": 2.17, "r²SCAN": 2.11, "PBEsol": 2.34, "LDA": 2.41}, {"member": "n = 8 (Al40La8N48)", "r²SCAN+rVV10": 1.69, "r²SCAN": 1.63, "PBEsol": 1.89, "LDA": 1.94}, {"member": "n = 16 (Al32La16N48)", "r²SCAN+rVV10": 1.41, "r²SCAN": 1.51, "PBEsol": 1.59, "LDA": 1.64}], "agreement": {"margin": 0.015, "all methods": {"on_each_member's_sign": {"agree": 4, "disagree": 0}, "on_each_pair's_order": {"agree": 6, "disagree": 0}}, "r²SCAN against r²SCAN+rVV10": {"on_each_member's_sign": {"agree": 4, "disagree": 0}, "on_each_pair's_order": {"agree": 6, "disagree": 0}, "mean_difference": -0.0175, "mean_absolute_difference_as_percent_of_the_mean_size": 3.6, "mean_absolute_difference_in_changes_between_members_as_percent_of_their_mean_size": 18.0}, "PBEsol against r²SCAN+rVV10": {"on_each_member's_sign": {"agree": 4, "disagree": 0}, "on_each_pair's_order": {"agree": 6, "disagree": 0}, "mean_difference": 0.168, "mean_absolute_difference_as_percent_of_the_mean_size": 9.1, "mean_absolute_difference_in_changes_between_members_as_percent_of_their_mean_size": 9.2}, "LDA against r²SCAN+rVV10": {"on_each_member's_sign": {"agree": 4, "disagree": 0}, "on_each_pair's_order": {"agree": 6, "disagree": 0}, "mean_difference": 0.228, "mean_absolute_difference_as_percent_of_the_mean_size": 12.3, "mean_absolute_difference_in_changes_between_members_as_percent_of_their_mean_size": 7.0}}}, {"quantity": "the wurtzite phase's d33 with its plane clamped, in pm/V", "methods_and_checks": ["DFT, for one domain at 0 K, from structures that the learned potential PET-MAD proposed. Each functional has its own relaxations. Against measurements, the constants d of stress-free cells in r²SCAN+rVV10 had errors of −22 to +28% (9 values) in AlN and its alloys."], "members": [{"member": "n = 0 (Al48N48)", "r²SCAN+rVV10": 7.27, "r²SCAN": 7.08, "PBEsol": 8.55, "LDA": 8.44}, {"member": "n = 4 (Al44La4N48)", "r²SCAN+rVV10": 8.13, "r²SCAN": 7.84, "PBEsol": 9.72, "LDA": 9.64}, {"member": "n = 8 (Al40La8N48)", "r²SCAN+rVV10": 6.41, "r²SCAN": 6.2, "PBEsol": 7.96, "LDA": 7.78}, {"member": "n = 16 (Al32La16N48)", "r²SCAN+rVV10": 6.39, "r²SCAN": 6.98, "PBEsol": 7.7, "LDA": 7.54}], "agreement": {"margin": 0.05, "all methods": {"on_each_member's_sign": {"agree": 4, "disagree": 0}, "on_each_pair's_order": {"agree": 5, "disagree": 1}}, "r²SCAN against r²SCAN+rVV10": {"on_each_member's_sign": {"agree": 4, "disagree": 0}, "on_each_pair's_order": {"agree": 5, "disagree": 0, "too_close_to_tell": 1}, "mean_difference": -0.025, "mean_absolute_difference_as_percent_of_the_mean_size": 4.5, "mean_absolute_difference_in_changes_between_members_as_percent_of_their_mean_size": 43.8}, "PBEsol against r²SCAN+rVV10": {"on_each_member's_sign": {"agree": 4, "disagree": 0}, "on_each_pair's_order": {"agree": 5, "disagree": 0, "too_close_to_tell": 1}, "mean_difference": 1.43, "mean_absolute_difference_as_percent_of_the_mean_size": 20.3, "mean_absolute_difference_in_changes_between_members_as_percent_of_their_mean_size": 19.2}, "LDA against r²SCAN+rVV10": {"on_each_member's_sign": {"agree": 4, "disagree": 0}, "on_each_pair's_order": {"agree": 5, "disagree": 0, "too_close_to_tell": 1}, "mean_difference": 1.3, "mean_absolute_difference_as_percent_of_the_mean_size": 18.4, "mean_absolute_difference_in_changes_between_members_as_percent_of_their_mean_size": 21.1}}}, {"quantity": "the wurtzite phase's thickness coupling kt², in %", "methods_and_checks": ["DFT, for one domain at 0 K, from structures that the learned potential PET-MAD proposed. Each functional has its own relaxations. Against measurements, the coupling of stress-free cells in r²SCAN+rVV10 had errors of −4 to +94% (7 values) in AlN and its alloys."], "members": [{"member": "n = 0 (Al48N48)", "r²SCAN+rVV10": 15.2, "r²SCAN": 14.6, "PBEsol": 17.1, "LDA": 17.7}, {"member": "n = 4 (Al44La4N48)", "r²SCAN+rVV10": 14.1, "r²SCAN": 13.4, "PBEsol": 16.4, "LDA": 17.0}, {"member": "n = 8 (Al40La8N48)", "r²SCAN+rVV10": 8.2, "r²SCAN": 7.7, "PBEsol": 10.3, "LDA": 10.6}, {"member": "n = 16 (Al32La16N48)", "r²SCAN+rVV10": 5.1, "r²SCAN": 5.7, "PBEsol": 6.5, "LDA": 6.7}], "agreement": {"margin": 0.15, "all methods": {"on_each_member's_sign": {"agree": 4, "disagree": 0}, "on_each_pair's_order": {"agree": 6, "disagree": 0}}, "r²SCAN against r²SCAN+rVV10": {"on_each_member's_sign": {"agree": 4, "disagree": 0}, "on_each_pair's_order": {"agree": 6, "disagree": 0}, "mean_difference": -0.3, "mean_absolute_difference_as_percent_of_the_mean_size": 5.6, "mean_absolute_difference_in_changes_between_members_as_percent_of_their_mean_size": 11.0}, "PBEsol against r²SCAN+rVV10": {"on_each_member's_sign": {"agree": 4, "disagree": 0}, "on_each_pair's_order": {"agree": 6, "disagree": 0}, "mean_difference": 1.93, "mean_absolute_difference_as_percent_of_the_mean_size": 18.1, "mean_absolute_difference_in_changes_between_members_as_percent_of_their_mean_size": 8.0}, "LDA against r²SCAN+rVV10": {"on_each_member's_sign": {"agree": 4, "disagree": 0}, "on_each_pair's_order": {"agree": 6, "disagree": 0}, "mean_difference": 2.35, "mean_absolute_difference_as_percent_of_the_mean_size": 22.1, "mean_absolute_difference_in_changes_between_members_as_percent_of_their_mean_size": 11.0}}}, {"quantity": "the wurtzite phase's C33, in GPa", "methods_and_checks": ["DFT, for one domain at 0 K, from structures that the learned potential PET-MAD proposed. Each functional has its own relaxations. Against measurements, the stiffness of stress-free cells in r²SCAN+rVV10 had errors of −16 to +14% (19 values) in AlN and its alloys."], "members": [{"member": "n = 0 (Al48N48)", "r²SCAN+rVV10": 293.0, "r²SCAN": 294.0, "PBEsol": 264.0, "LDA": 275.0}, {"member": "n = 4 (Al44La4N48)", "r²SCAN+rVV10": 267.0, "r²SCAN": 269.0, "PBEsol": 240.0, "LDA": 250.0}, {"member": "n = 8 (Al40La8N48)", "r²SCAN+rVV10": 263.0, "r²SCAN": 263.0, "PBEsol": 237.0, "LDA": 249.0}, {"member": "n = 16 (Al32La16N48)", "r²SCAN+rVV10": 221.0, "r²SCAN": 216.0, "PBEsol": 207.0, "LDA": 218.0}], "agreement": {"margin": 1.5, "all methods": {"on_each_member's_sign": {"agree": 4, "disagree": 0}, "on_each_pair's_order": {"agree": 5, "disagree": 0, "too_close_to_tell": 1}}, "r²SCAN against r²SCAN+rVV10": {"on_each_member's_sign": {"agree": 4, "disagree": 0}, "on_each_pair's_order": {"agree": 6, "disagree": 0}, "mean_difference": -0.5, "mean_absolute_difference_as_percent_of_the_mean_size": 0.8, "mean_absolute_difference_in_changes_between_members_as_percent_of_their_mean_size": 10.0}, "PBEsol against r²SCAN+rVV10": {"on_each_member's_sign": {"agree": 4, "disagree": 0}, "on_each_pair's_order": {"agree": 6, "disagree": 0}, "mean_difference": -24.0, "mean_absolute_difference_as_percent_of_the_mean_size": 9.2, "mean_absolute_difference_in_changes_between_members_as_percent_of_their_mean_size": 20.9}, "LDA against r²SCAN+rVV10": {"on_each_member's_sign": {"agree": 4, "disagree": 0}, "on_each_pair's_order": {"agree": 5, "disagree": 0, "too_close_to_tell": 1}, "mean_difference": -13.0, "mean_absolute_difference_as_percent_of_the_mean_size": 5.0, "mean_absolute_difference_in_changes_between_members_as_percent_of_their_mean_size": 21.8}}}]}